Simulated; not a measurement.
{"step": "Mo(PhEt)2* → Mo(PhEt)* + PhEt*", "covered_by": "NH*, 16 in the cell, or 9.1 a nm²", "abbreviations": {"PhEt": "ethylbenzene, C8H10"}, "face": "Mo(110)", "about": "Part of a network of reactions for the thermal atomic layer deposition of Mo on itself. The slab was cut from the crystal at rev-vdW-DF2's lattice (a = 3.149 Å), and is 6.7 Å thick, with its lowest 50% of atoms held. In rev-vdW-DF2's tests of this slab with Cl, CO and an adatom, a finer k-mesh than the energies' moved an energy of adsorption by up to 0.03 eV (1.5%), a wider cell (where the site was the same) by 0.02 eV (0.8%), and more held layers by 0.02 eV (0.9%), where the percentages are of those energies' mean size. ", "method": "Plane-wave PAW DFT in our DFT code. rev-vdW-DF2 made the structures and vibrations, from starts that learned potentials proposed, and r²SCAN+rVV10, optB88-vdW and RPBE are single points on those structures. optB88-vdW is close kin to rev-vdW-DF2, so their agreement shows little. RPBE has no dispersion, so it binds large fragments too weakly, to the slab and to each other. A star marks what is adsorbed. Energies are electronic, with no zero-point energy unless they say so. PET-MAD ran with D3 dispersion. The slab is Mo100, with its lowest 50 atoms held, in a cell of 1.75 nm² by 27.5 Å, with a dipole correction. Its k-mesh is 2×2 shifted for structures and 3×3 for energies, which are extrapolated from a Gaussian smearing of 0.2 eV. Each energy had a search for lower electronic states. rev-vdW-DF2's also tested for a magnet, and the other methods have spin only where it found one. In a bond or a structure the slab's atoms are marked (s) and the layer's (l), and z is from the slab's highest atom under the layer alone. Atoms count as bonded within 1.22 times the sum of their covalent radii plus 0.1 Å, and hollows of different stacking aren't told apart. Wavenumbers are with the slab held still, so by the reduced mass the stretch of a bond to one of its atoms is too low, by up to about half where that atom is much the lighter. The layer is held still too, so the stretch of a heavy atom's bond to one of its light atoms can be several times too low. The layer's copies are spectators, and whatever the equation names is added to them. Every structure has that same count, which stay whole on the slab but are arranged anew, and its energy is taken against the layer alone, as its own search arranged it, which needn't be the lowest way. What is added can squeeze the spectators into the rest of a small cell, which can cost more than on a wide face at this coverage. Only a metal atom that is added, bare or in a complex, may bond to spectators, and not if one of its ligands is their like. Any other bond to one counts as another species, and so as another step. Whether such a layer would form, or last at a process's temperature, isn't tested here. Each reactant and product is at its lowest found, in a cell of its own with the whole layer. But Mo(PhEt)2* was sought by landing the free molecule, so a lower form may lie behind a barrier. A path may pass through such a form, and the values still count from the given one.", "the_layer_alone_in_rev-vdW-DF2": {"copies_by_their_bonds": {"N to 3 Mo": 11, "N to 4 Mo": 5}}, "search": "The learned potential PET-MAD began 64 scans, tried tops in 64 further arrangements of the spectators, and refined the lowest. DFT tried 3 of its lowest paths, and a lower one may exist. Moves between sites, of the spectators too, are taken to be faster than the step.", "known_errors": ["Against 15 barriers of small molecules on Ru, Rh, Ir and NiAl, derived from measurements (three are those of functionals that match molecular beams, one of them RPBE), the mean absolute error was 0.41 eV (46% of the mean size) in rev-vdW-DF2, 0.50 (55%) in r²SCAN+rVV10, 0.35 (39%) in optB88-vdW and 0.16 (18%) in RPBE. On average rev-vdW-DF2 put the 7 from the gas 0.56 eV (77%) too low, the 5 splittings on the surface 0.29 eV (31%) too low and the 3 recombinations 0.28 eV (22%) too high. In rev-vdW-DF2, 29 differences between them of over 0.2 eV (0.87 on average) were 58% off, and 86% had the right sign. So rev-vdW-DF2 missed our pass mark (0.2 eV and 25%, with differences under 50% off and 85% right in sign). RPBE met it. Trends between faces are barely tested. No measured case had a halogen, a precursor or a large ligand, or was on Mo or a silicide.", "In all 26 whole reactions that were checked against tabulated enthalpies (of metal halides, carbonyls and RuO₄), all four methods put the way from the gaseous precursor to the film too far uphill, by a mean 1.6 to 1.9 eV a molecule (47% to 57% of the mean size). Their spread doesn't show this error, and how it's shared among the steps is unknown.", "That check is of clean faces. Among spectators only two values were checked, water's binding among O on Ru and CO's barrier to burning among O on Rh (with 0.44 of a layer, against the measured 0.5), and the mean absolute error was 0.18 eV (20% of the mean size) in rev-vdW-DF2, 0.33 (37%) in r²SCAN+rVV10, 0.18 (21%) in optB88-vdW and 0.27 (30%) in RPBE. These are too few for a pass.", "A lower arrangement may exist. A fragment that is no step's reactant has seldom had such a start.", "It found one for 1 of the 2 that had none.", "In 14 random cases with no spin in the narrower cells, VASP's r²SCAN+rVV10 gave the saddles' heights over their two ends within 0.008 eV of this program's on average (1.0% of their mean size), and 0.04 eV at worst."], "outcome": "On the lowest proposed path DFT couldn't converge this step's saddle, so the barrier is only an estimate, which may be too high or too low. The top is no stationary point: DFT relaxed it with its reacting coordinates held where PET-MAD's path was highest, and with springs on any other bond within the adsorbate that was about to part. Its distances from the slab were held too, as a first relaxation slid away from that point or was otherwise unsound. ", "in_rev-vdW-DF2": {"apart": {"Mo(PhEt)2*": "no bond to the slab"}, "at_the_top": {"bonds_to_the_slab_Å": {"C30–Mo(s)": [2.34, 2.39], "H31–Mo(s)": [1.86], "C32–Mo(s)": [2.36, 2.4], "H33–Mo(s)": [2.04]}, "own_bonds_Å": {"C2–C6": 1.53, "Mo1–C9": 2.26, "C6–C9": 1.5, "Mo1–C10": 2.18, "C9–C10": 1.43, "Mo1–C12": 2.2, "C10–C12": 1.44, "Mo1–C14": 2.22, "C12–C14": 1.43, "Mo1–C16": 2.19, "C14–C16": 1.43, "Mo1–C18": 2.2, "C9–C18": 1.43, "C16–C18": 1.43, "C20–C24": 1.53, "C24–C27": 1.51, "Mo1–C28": 2.41, "C27–C28": 1.39, "Mo1–C30": 2.17, "C28–C30": 1.48, "Mo1–H31": 1.92, "C30–H31": 1.28, "Mo1–C32": 2.45, "C30–C32": 1.51, "C32–H33": 1.17, "C32–C34": 1.46, "C27–C36": 1.45, "C34–C36": 1.37}, "bader_charge_e": -0.77, "bader_charges_e": {"Mo1": 1.08, "C2": 0.02, "C6": 0.05, "C9": -0.12, "C10": -0.16, "C12": -0.15, "C14": -0.13, "C16": -0.15, "C18": -0.16, "C20": 0.03, "C24": 0.05, "C27": -0.02, "C28": -0.14, "C30": -0.44, "C32": -0.37, "C34": -0.04, "C36": -0.06}, "work_function_eV": {"the_layer_alone": 3.08, "with_it": 3.12}, "wavenumbers_cm-1": "83i 21 33 43 46 65 72 82 100 105 122 138 151 177 211 212 247 265 286 327 331 367 386 404 412 420 435 468 486 494 539 570 595 617 625 642 681 698 749 752 758 763 769 792 811 821 824 834 859 897 924 940 961 967 982 992 1020 1036 1040 1047 1056 1063 1101 1104 1111 1138 1158 1183 1193 1216 1241 1260 1272 1290 1327 1346 1365 1367 1373 1392 1394 1399 1401 1412 1433 1437 1445 1446 1450 1466 1527 1765 2250 2757 2874 2918 2924 2930 2942 2987 2991 2999 3013 3041 3067 3071 3075 3079 3084 3090 3141", "to_the_nearest_spectators_Å": ["H19–H(l) 1.79", "H23–H(l) 2.01", "H4–H(l) 2.16"]}}, "notes": ["Mo(PhEt)2* is bound differently on the clean face (C to 1 Mo (×3); C to 3 Mo; C to 2 Mo), so the two faces' values are of unlike states.", "The clean face's top is no saddle.", "In RPBE the reactant lies above the free molecule at this structure, so barriers and rates from that state mean little there."], "doubts": ["Some of these results are doubtful; see the notes after them."], "notes_on_the_results": {"doubts": ["Mo(PhEt)2* had the program's warning on its electronic state: density in vacuum."]}, "run_times": ["a search for a fragment's layers with the learned potential PET-MAD (158 atoms): 1,638 s on 16 vCPUs (AMD EPYC).", "anneals by molecular dynamics, and relaxations with a learned potential, and not DFT (132 atoms): 91 s on one shared H100.", "relaxations with a learned potential, and not DFT (132 atoms): 2 s on one shared H100.", "rev-vdW-DF2 relaxation of a slab in our DFT code, 5 runs (132 atoms): 108 to 165 s each on 16 vCPUs (AMD EPYC).", "rev-vdW-DF2 single point on a slab in our DFT code, with a search for lower electronic states, 2 runs (132 atoms): 95 to 400 s each on 16 vCPUs (AMD EPYC).", "a search for a fragment's poses with the learned potential PET-MAD (137 atoms): 719 s on 16 vCPUs (AMD EPYC).", "a search for a step's saddles with the learned potential PET-MAD, 2 runs (137 to 169 atoms): 5,481 to 9,642 s each on 16 vCPUs (AMD EPYC).", "a search for a fragment's poses among spectators with the learned potential PET-MAD (169 atoms): 758 s on 16 vCPUs (Intel Xeon).", "rev-vdW-DF2 search for a saddle and its ends in our DFT code, with the learned potential PET-MAD choosing the steps (169 atoms): 36,774 s on 16 vCPUs (Intel Xeon).", "a run of our DFT code that needed more memory, 2 runs (132 to 169 atoms): 211 to 400 s each on 16 vCPUs (AMD EPYC).", "rev-vdW-DF2 single point on a slab in our DFT code, with a search for lower electronic states, 2 runs (132 to 169 atoms): 330 to 460 s each on 32 vCPUs (AMD EPYC, Intel Xeon).", "r²SCAN+rVV10 single point on a slab in our DFT code, with a search for lower electronic states, 2 runs (132 to 169 atoms): 609 to 791 s each on 16 vCPUs (AMD EPYC, Intel Xeon).", "optB88-vdW single point on a slab in our DFT code, with a search for lower electronic states, 2 runs (132 to 169 atoms): 166 to 213 s each on 16 vCPUs (AMD EPYC).", "RPBE single point on a slab in our DFT code, with a search for lower electronic states, 2 runs (132 to 169 atoms): 140 to 177 s each on 16 vCPUs (AMD EPYC).", "rev-vdW-DF2 relaxation of a held top in our DFT code, with the learned potential PET-MAD choosing the steps (169 atoms): 313 s on 16 vCPUs (AMD EPYC).", "rev-vdW-DF2 force constants of an adsorbate by finite differences in our DFT code, 7 runs (169 atoms): 1,275 to 5,222 s each on 16 vCPUs (AMD EPYC, Intel Xeon)."]}